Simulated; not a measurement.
{"formula": "FrAuH2", "space_group": "R-3m", "property": "electric field gradients and quadrupole couplings", "method": {"name": "r²SCAN+rVV10", "program": "dft", "known_error": "These runs use's own PAW data, which differ from the ground state's."}, "notes": ["The gradients are for atoms at rest. Vzz is the tensor's principal value of largest size. A coupling is the size of eQVzz/h, for the isotope's tabulated quadrupole moment Q (Stone, IAEA, INDC(NDS)-0833, 2021).", "Spin–orbit coupling is left out, which can move the gradients at and beside Au. In our tests it moved some heavy elements' by next to nothing, and Bi's in Bi₂Se₃ by over half.", "We haven't compared a gradient at Fr with measurement, so the known error doesn't cover it.", "Our tests had no ²H.", "The remaining notes are on the crystal's structure and ground state.", "Nearly all the compounds of Fr from which the hull is built are copies of like elements' compounds, so a missing competing phase is likelier than usual.", "The gap in r²SCAN+rVV10 is typically 20 to 30% too narrow, by our tests.", "With spin–orbit coupling a gap in r²SCAN+rVV10 is usually too narrow, so it needn't be nearer the real one than the gap without."], "caution": "The crystal's structure or ground state is in some doubt; see the notes after the results.", "values": {"sites": {"Fr": {"Vzz_1e21_V_per_m2": 10.5, "asymmetry": 0.0}, "Au": {"Vzz_1e21_V_per_m2": -102, "asymmetry": 0.0, "Vzz_axis": "along c (towards a neighbouring H)", "isotope": "197Au", "quadrupole_coupling_size_MHz": 1354, "highest_NQR_line_MHz": 677}, "H": {"Vzz_1e21_V_per_m2": 1.23, "asymmetry": 0.0, "isotope": "2H", "quadrupole_coupling_size_MHz": 0.085, "highest_NQR_line_MHz": 0.064}}}, "structure": {"cell": {"a": 5.83, "c": 9.422}, "sites": [["Fr", "3a", 0, 0, 0], ["Au", "3b", 0, 0, 0.5], ["H", "6c", 0, 0, 0.326]], "relaxed_in": "r²SCAN+rVV10", "starting_structure": "a guess, made by putting other elements into another crystal's structure, with its cell estimated from like compounds, by learned potentials and a fit to DFT's volumes"}, "ground_state": {"method": "r²SCAN+rVV10", "program": "dft", "energy_above_hull_meV_per_atom": 0, "magnetic_order": "none"}, "notes_on_the_results": {"notes": ["By Löwdin's projections in the DFT code, Au's d orbitals hold 9.74 electrons, and dxy + dx²−y² − (dxz + dyz)/2 − dz² is +0.24, with z along the axis of Vzz. These counts move charge from anions to cations, so they compare only between sites with like neighbours, and to about 0.03 electron. A positive imbalance makes Vzz more positive, but uneven p orbitals, which aren't counted, often outweigh it.", "The gradient at Au is less sure than the known error says. Those of linear gold(I) were 11 to 38% too small, and those of square-planar gold(III) up to 1.9 mm/s off, most of all where the measured one is near zero.", "The remaining notes are on the crystal's structure and ground state.", "The crystal's relaxation moved far from the starting structure."]}, "run_times": {"this_property": ["r²SCAN+rVV10 single point with electric field gradients (4 atoms, 500 k-points): 6 s on 4 vCPUs (Intel Xeon).", "r²SCAN+rVV10 single point (4 atoms, 500 k-points): 6 s on 4 vCPUs (AMD EPYC).", "Together these used 48 vCPU-seconds."]}}